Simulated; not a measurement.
{"formula": "Tl3FeCl5", "space_group": "I422", "property": "electric field gradients and quadrupole couplings", "method": {"name": "r²SCAN+U+rVV10 (U = 2.5 eV on Fe)", "program": "dft", "known_error": "In our tests on 74 crystals, none a known magnet or with a U, 83 quadrupole couplings lay typically 10% from the measured ones, but small ones can be far off, and in four salts with nearly degenerate d orbitals Fe's Mössbauer splittings were mostly 1.6 to 3 times too large."}, "notes": ["The gradients are for atoms at rest. Vzz is the tensor's principal value of largest size. A coupling is the size of eQVzz/h, for the isotope's tabulated quadrupole moment Q (Stone, IAEA, INDC(NDS)-0833, 2021). A site's number counts its element's sites in the structure's order.", "Spin–orbit coupling is left out, which can move the gradients at and beside Tl. In our tests it moved some heavy elements' by next to nothing, and Bi's in Bi₂Se₃ by over half.", "We haven't compared a gradient at Tl1, Tl2 and Tl3 with measurement, so the known error doesn't cover it.", "The gradients are those of the magnetic state, whose order, uneven filling of the orbitals or slight distortion can give a site a gradient or an asymmetry that the structure's symmetry forbids. Where it makes a site's atoms differ, the largest is given. An NQR line leaves out the hyperfine field of that order, which would split it.", "The remaining notes are on the crystal's structure and ground state.", "In our tests on five chlorides and bromides, the gap in r²SCAN with a U was up to 1.5 eV too narrow.", "r²SCAN+U+rVV10 can choose the wrong magnetic order, or give one to a crystal that really has none.", "With a U, an order of the d orbitals can distort a crystal far more than it really does."], "caution": "The crystal's structure or ground state is in some doubt; see the notes after the results.", "structure": {"cell": {"a": 8.203, "c": 14.691}, "sites": [["Tl", "2a", 0, 0, 0], ["Tl", "2b", 0, 0, 0.5], ["Tl", "8j", 0.155, 0.655, 0.25], ["Fe", "4c", 0, 0.5, 0], ["Cl", "4e", 0, 0, 0.26], ["Cl", "16k", 0.152, 0.3368, 0.0961]], "relaxed_in": "r²SCAN+U+rVV10 (U = 2.5 eV on Fe)", "starting_structure": "a calculated one from the Materials Project"}, "values": {"sites": {"Tl1": {"Vzz_1e21_V_per_m2": 3.88, "asymmetry": 0.0}, "Tl2": {"Vzz_1e21_V_per_m2": -1.64, "asymmetry": 0.0}, "Tl3": {"Vzz_1e21_V_per_m2": -9.83, "asymmetry": 0.3}, "Fe": {"Vzz_1e21_V_per_m2": 19.7, "asymmetry": 0.2}, "Cl1": {"Vzz_1e21_V_per_m2": -2.53, "asymmetry": 0.0, "Vzz_axis": "along c", "isotope": "35Cl", "quadrupole_coupling_size_MHz": 5.0, "highest_NQR_line_MHz": 2.5}, "Cl2": {"Vzz_1e21_V_per_m2": 7.55, "asymmetry": 0.24, "Vzz_axis": "towards a neighbouring Fe", "isotope": "35Cl", "quadrupole_coupling_size_MHz": 14.9, "highest_NQR_line_MHz": 7.53}}}, "ground_state": {"method": "r²SCAN+U+rVV10", "program": "dft", "energy_above_hull_meV_per_atom": 27, "magnetic_order": "antiferromagnetic"}, "notes_on_the_results": {"notes": ["By Löwdin's projections, Cl1's p orbital along the axis of Vzz holds 1.88 electrons, and the two across it 1.80 each on average; Cl2's p orbital along the axis of Vzz holds 1.78 electrons, and the two across it 1.87 each on average. These counts move charge from anions to cations, so they compare only between sites with like neighbours, and to about 0.03 electron. In our tests an imbalance of under 0.2 electron followed the gradient poorly.", "The remaining notes are on the crystal's structure and ground state.", "The crystal's relaxation began in space group I4/mcm with 18 atoms in the primitive cell, and didn't keep that symmetry.", "The electrons with a U may settle in several states, and this is the lowest that a search found in this cell."]}, "run_times": {"this_property": ["r²SCAN+U+rVV10 single point with electric field gradients (18 atoms, 75 k-points, spin-polarised): 56 s on 16 vCPUs (AMD EPYC).", "r²SCAN+U+rVV10 single point (18 atoms, 75 k-points, spin-polarised): 1.8 min on 16 vCPUs (AMD EPYC).", "Together these used 44 vCPU-minutes."]}}